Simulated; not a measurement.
{"step": "CH2CHCH* → CHCHCH* + H*", "face": "Ir(100)", "about": "Part of a network of reactions for the thermal atomic layer deposition of Ir on itself. The slab was cut from the crystal at rev-vdW-DF2's lattice (a = 3.859 Å), and is 7.7 Å thick, with its lowest 60% of atoms held. In rev-vdW-DF2 its surface energy is 22% above that of the lowest face that was tried, (111). In rev-vdW-DF2's tests of this slab with Cl, CO and an adatom, a finer k-mesh than the energies' moved an energy of adsorption by up to 0.009 eV (0.5%), a wider cell (where the site was the same) by 0.02 eV (0.9%), and more held layers by 0.06 eV (3.3%), where the percentages are of those energies' mean size. This face is as it was cut. A real clean Ir(100) takes on a denser, nearly hexagonal top layer, which many adsorbates undo, and which wasn't calculated.", "method": "Plane-wave PAW DFT in our DFT code. rev-vdW-DF2 made the structures and vibrations, from starts that learned potentials proposed, and r²SCAN+rVV10, optB88-vdW and RPBE are single points on those structures. optB88-vdW is close kin to rev-vdW-DF2, so their agreement shows little, and RPBE has no dispersion, so it binds large fragments too weakly. A star marks what is adsorbed. Each fragment is alone in its cell on a clean face, where a film that grows is crowded and rough. Energies are electronic, with no zero-point energy unless they say so. The slab is Ir80, with its lowest 48 atoms held, in a cell of 1.19 nm² by 25 Å, with a dipole correction. Its k-mesh is 2×2 shifted for structures and 3×3 shifted for energies, which are extrapolated from a Gaussian smearing of 0.2 eV. Each energy had a search for lower electronic states. rev-vdW-DF2's also tested for a magnet, and the other methods have spin only where it found one. Wavenumbers are with the slab held still, so by the reduced mass the stretch of a bond to one of its atoms is too low, by up to about half where that atom is much the lighter. Reactants and products are each at their lowest found, and apart, from runs that aren't among those timed here. Atoms count as bonded within 1.22 times the sum of their covalent radii plus 0.1 Å, and hollows of different stacking aren't told apart.", "search": "The learned potential PET-MAD began 18 scans and 40 guesses with the bonds half made, and refined the lowest, which it also tried at 24 other places. Another learned potential climbed from 32 copies of the lowest tops. DFT tried 1 of the lowest paths, and a lower one may exist. Moves between sites and conformers are taken to be faster than the step. One calculator jumped between all these structures, which is the likely cause of any warning on its trajectory's energy.", "known_errors": ["Against 15 barriers of small molecules on Ru, Rh, Ir and NiAl, derived from measurements (three are those of functionals that match molecular beams, one of them RPBE), the mean absolute error was 0.41 eV (46% of the mean size) in rev-vdW-DF2, 0.50 (55%) in r²SCAN+rVV10, 0.35 (39%) in optB88-vdW and 0.16 (18%) in RPBE. On average rev-vdW-DF2 put the 7 from the gas 0.56 eV (77%) too low, the 5 splittings on the surface 0.29 eV (31%) too low and the 3 recombinations 0.28 eV (22%) too high. In rev-vdW-DF2, 29 differences between them of over 0.2 eV (0.87 on average) were 58% off, and 86% had the right sign. So rev-vdW-DF2 missed our pass mark (0.2 eV and 25%, with differences under 50% off and 85% right in sign). RPBE met it. Trends between faces are barely tested. No measured case had a halogen, a precursor or a large ligand, or was on Mo or a silicide.", "A random 162 steps were searched again on PET-MAD alone, about three times as hard and from another seed. In rev-vdW-DF2 its top was over 0.1 eV lower (about 14% of a typical barrier) in 24, and that much higher in 11. Only 10 of the lower ones were converged saddles that lead to the products, and those were at most 0.5 eV lower.", "As a test of the program alone, VASP made r²SCAN+rVV10 single points on the same structures for 1099 steps of smaller fragments without spin. Its barriers differed from our DFT code's by a mean 0.004 eV (0.6% of their mean size), and by at most 0.03."], "outcome": "The top is a saddle that was converged on DFT's forces, with a negative curvature along its mode. DFT relaxations from its two sides gave the structures before and after it. Those could stop at 0.05 eV/Å, so either may be a shelf and no true minimum.", "top_above_the_reactants_eV": {"rev-vdW-DF2": 0.08, "r²SCAN+rVV10": 0.07, "optB88-vdW": 0.1, "RPBE": 0.1, "range": "0.03 eV, of values near zero (0.03 eV without RPBE)"}, "reaction_energy_eV": {"rev-vdW-DF2": -0.57, "r²SCAN+rVV10": -0.63, "optB88-vdW": -0.56, "RPBE": -0.53, "range": "0.10 eV, 17% of their mean size (0.07 eV without RPBE)", "signs": "agree"}, "rates": {"about": "By transition-state theory, at kT/h over the highest in free energy of the top and the two sides, with no tunnelling, diffusion or count of equivalent paths. Where two fragments meet, a constant is per site, and is to be multiplied by both coverages. The adsorbate's atoms vibrate harmonically on a rigid slab, with imaginary modes and those under 50 cm⁻¹ raised to that, which understates the entropy of what is loosely bound.", "°C": [200, 300, 400], "forward": {"rev-vdW-DF2_zero_point_change_to_the_top_eV": -0.08, "rev-vdW-DF2_prefactor_over_the_top_at_300_°C_per_s": "7.2e+12", "log10_rate_constant_per_s": {"rev-vdW-DF2": [12.8, 12.9, 12.9], "r²SCAN+rVV10": [13.0, 13.0, 13.0], "optB88-vdW": [12.6, 12.7, 12.7], "RPBE": [12.6, 12.7, 12.8], "range": [0.4, 0.3, 0.3], "range_without_RPBE": [0.4, 0.3, 0.3]}}, "backward": {"rev-vdW-DF2_zero_point_change_to_the_top_eV": 0.0, "rev-vdW-DF2_prefactor_over_the_top_at_300_°C_per_s": "7.8e+12", "log10_rate_constant_per_s": {"rev-vdW-DF2": [5.9, 7.2, 8.1], "r²SCAN+rVV10": [5.4, 6.8, 7.7], "optB88-vdW": [5.8, 7.1, 7.9], "RPBE": [6.0, 7.3, 8.1], "range": [0.6, 0.5, 0.4], "range_without_RPBE": [0.5, 0.4, 0.4]}}}, "in_rev-vdW-DF2": {"apart": {"CH2CHCH*": "C to 2 Ir (×2); C to 1 Ir; H to 1 Ir", "CHCHCH*": "C to 2 Ir (×2)", "H*": "H to 2 Ir"}, "along_the_path": {"before": {"eV_against_the_top_on_the_structures_mesh": -0.08, "parting_C5–H7_Å": 1.2, "bonded": "C to 2 Ir (×2); C to 1 Ir; H to 1 Ir"}, "top": {"eV_against_the_top_on_the_structures_mesh": 0.0, "parting_C5–H7_Å": 1.47, "bonded": "C to 2 Ir (×2); C to 1 Ir; H to 1 Ir"}, "after": {"eV_against_the_top_on_the_structures_mesh": -0.62, "parting_C5–H7_Å": 2.82, "bonded": "C to 2 Ir (×2); H to 2 Ir"}}, "at_the_top": {"bonds_to_the_slab_Å": {"C1–Ir(s)": [2.04, 2.13], "C3–Ir(s)": [2.48], "C5–Ir(s)": [2.09, 2.19], "H7–Ir(s)": [1.66]}, "own_bonds_Å": {"C1–H2": 1.1, "C1–C3": 1.43, "C3–H4": 1.1, "C3–C5": 1.45, "C5–H6": 1.1}, "bader_charge_e": -0.3, "bader_charges_e": {"C1": -0.25, "H2": 0.07, "C3": -0.06, "H4": 0.07, "C5": -0.23, "H6": 0.08, "H7": 0.03}, "work_function_eV": {"clean": 5.81, "with_it": 5.15}, "d_band_centre_of_the_bonded_atoms_when_clean_eV": -2.02, "largest_move_of_a_slab_atom_Å": 0.14, "wavenumbers_cm-1": "697i 160 244 334 374 476 551 590 670 776 863 950 958 1089 1186 1215 1351 1928 3016 3026 3037", "structure_Å": "C1 0.00 0.00 1.63; H2 -0.06 0.85 2.32; C3 -0.63 -1.22 2.05; H4 -1.36 -1.17 2.87; C5 -0.17 -2.54 1.67; H6 -0.34 -3.34 2.40; H7 1.29 -2.56 1.77; Ir(s) 1.32 0.06 0.07; Ir(s) -1.48 0.06 0.09; Ir(s) 1.37 -2.73 0.12; Ir(s) -1.48 -2.73 0.06"}}, "run_times": ["a search for a fragment's poses with the learned potential PET-MAD (87 atoms): 760 s on 16 vCPUs (Intel Xeon).", "a search for a step's saddles with the learned potential PET-MAD (87 atoms): 1,113 s on 16 vCPUs (AMD EPYC).", "rev-vdW-DF2 search for a saddle and its ends in our DFT code, with the learned potential PET-MAD choosing the steps (87 atoms): 521 s on 16 vCPUs (AMD EPYC).", "rev-vdW-DF2 relaxation of a slab in our DFT code (80 atoms): 58 s on 16 vCPUs (Intel Xeon).", "rev-vdW-DF2 single point on a slab in our DFT code, with a search for lower electronic states, 3 runs (80 to 87 atoms): 29 to 641 s each on 16 vCPUs (AMD EPYC).", "r²SCAN+rVV10 single point on a slab in our DFT code, with a search for lower electronic states, 2 runs (80 to 87 atoms): 189 to 193 s each on 16 vCPUs (AMD EPYC).", "optB88-vdW single point on a slab in our DFT code, with a search for lower electronic states, 2 runs (80 to 87 atoms): 49 to 66 s each on 16 vCPUs (AMD EPYC).", "RPBE single point on a slab in our DFT code, with a search for lower electronic states, 2 runs (80 to 87 atoms): 52 to 56 s each on 16 vCPUs (AMD EPYC).", "searches for saddles and their ends with a learned potential, and not DFT (87 atoms): 15 s on one shared H100.", "rev-vdW-DF2 force constants of an adsorbate by finite differences in our DFT code, 2 runs (87 atoms): 365 to 1,622 s each on 16 vCPUs (AMD EPYC, Intel Xeon)."]}